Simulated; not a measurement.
{"material": "amorphous Ni₆₆B₁₅P₁₁Si₈", "family": "amorphous metals", "design": {"base": "Ni", "second": "Si", "second_percent": 8, "third": "B", "third_percent": 15, "fourth": "P", "fourth_percent": 11}, "nominal_atomic_percent": {"B": 15.0, "Ni": 66.0, "P": 11.0, "Si": 8.0}, "method": "One cell of this glass, which learned potentials quenched from the melt and DFT then relaxed. One cell's values scatter about the glass's. So fast a quench leaves more disorder than a real glass has, and the composition may really crystallise or unmix. VASP then calculated the cells in r²SCAN at one k-point, without spin. A cell counts as relaxed if no force is over 0.15 eV/Å. For the moduli, our DFT code relaxed the atoms of this cell further, to a tolerance of 0.01 eV/Å, in r²SCAN at one k-point, at VASP's volume and with spin treated as in VASP. No atom moved by more than 0.03 Å. Our DFT code then relaxed the atoms again under each of six strains, at ±1%. A cell gives no moduli if an atom then moves by over 0.15 Å. One k-point is coarse for a metal, so a finer mesh could move the moduli either way. The moduli are Voigt's averages, an upper bound. Neighbours are counted within the mean of their solid-angle shells (but within 0.4 Å of the sum of their covalent radii for a pair of B or P with B, Si, P or Ge), and their means are over the atoms. The mean bond length averages each kind of bond's median. The formation energy is from the elements' crystals and molecules, whose runs had their own cutoff and k-meshes, with no correction.", "check_against_measurements": {"summary": "Against measurements on amorphous metals, this method's mean error, and its root-mean-square error in a change, were: density 3% high and 9% (31 cases); Young's modulus 9% low and 17% (58 cases, and 2 with no value). Over amorphous materials of all sorts, they were 1% high and 2% for 50 bond lengths, and 1% high and 13% for 53 coordination numbers. No formation energy or thermal conductivity was compared. Magnetisations were compared almost only for alloys rich in Fe, Co and Ni. The spins start parallel, so a dilute alloy can keep a moment here and really be no ferromagnet, as Co₄₅Y₅₅ did, with 0.12 T. Moduli for which DFT relaxed the atoms under strain, as here, weren't compared with measurements. In those that were, a learned potential proposed how the atoms shift, which relaxes them less fully, and so gives stiffer values. So this record's method is probably further below measured moduli, on average, than that comparison shows.", "properties": {"density": {"bar": "missed, with an error in a change of 9%, against a bar of 5.5% and 80% for predicting no change", "least_change_taken_as_resolved": "10%"}, "Young's modulus": {"bar": "unchecked", "least_change_taken_as_resolved": "22%"}}}, "atoms_in_the_cell": {"B": 15, "Ni": 66, "P": 11, "Si": 8}, "density_g_per_cm3": 7.471, "youngs_modulus_gpa": 135.039, "mean_coordination": 11.02, "mean_bond_length_angstrom": 2.385, "formation_energy_ev_per_atom": -0.301, "bulk_modulus_gpa": 198.875, "shear_modulus_gpa": 48.686, "failures": [], "structure_from_the_learned_potential": {"cubic_cell_side_angstrom": 10.108, "positions_angstrom": {"B": [[9.351, 4.734, 5.228], [9.478, 2.775, 3.194], [7.077, 1.501, 5.835], [0.991, 6.228, 7.058], [7.287, 5.501, 8.432], [7.969, 3.402, 0.742], [8.267, 9.981, 2.905], [7.988, 3.839, 7.88], [2.951, 8.635, 6.131], [4.972, 3.028, 10.044], [3.616, 7.714, 4.744], [6.186, 5.253, 2.817], [5.063, 7.837, 8.173], [9.666, 9.946, 1.749], [0.649, 2.283, 8.577]], "Ni": [[6.645, 1.546, 0.178], [5.925, 9.662, 8.321], [9.655, 8.383, 3.096], [7.717, 9.935, 6.67], [6.36, 0.054, 2.534], [9.737, 3.761, 1.45], [10.074, 0.574, 7.687], [3.881, 2.701, 1.512], [3.218, 9.111, 0.354], [1.427, 4.514, 8.24], [6.871, 7.19, 7.496], [1.522, 2.396, 2.562], [6.516, 7.707, 9.906], [1.242, 4.684, 5.85], [0.026, 6.729, 5.129], [0.074, 8.397, 0.61], [7.82, 3.482, 5.856], [9.828, 3.139, 7.074], [2.256, 1.134, 8.575], [4.882, 5.259, 1.343], [2.078, 6.956, 0.89], [3.903, 0.301, 2.593], [4.97, 8.382, 6.158], [3.109, 7.036, 8.766], [5.515, 2.63, 5.595], [3.442, 2.009, 4.526], [8.593, 1.62, 1.636], [8.944, 8.466, 8.407], [0.993, 2.4, 4.95], [6.793, 2.021, 7.741], [7.441, 8.579, 4.262], [7.948, 9.372, 0.813], [2.879, 6.6, 6.26], [1.535, 2.892, 0.085], [6.329, 3.302, 1.875], [8.066, 4.34, 3.499], [8.954, 4.921, 9.473], [6.046, 4.678, 7.103], [9.097, 5.574, 7.123], [3.503, 7.779, 2.713], [9.84, 6.208, 1.647], [0.383, 4.629, 3.596], [4.331, 3.002, 8.017], [6.047, 7.372, 2.254], [7.655, 6.108, 5.245], [3.798, 4.347, 5.775], [2.44, 4.814, 2.067], [9.914, 0.843, 3.518], [0.537, 6.719, 8.934], [6.643, 3.881, 9.473], [5.108, 6.415, 4.367], [9.805, 9.372, 5.397], [4.368, 1.137, 9.619], [5.3, 5.949, 9.014], [1.539, 9.649, 2.129], [1.171, 8.207, 6.974], [8.888, 2.478, 9.273], [1.796, 8.513, 4.505], [2.139, 0.402, 6.166], [3.39, 4.473, 9.793], [0.366, 0.693, 0.113], [3.508, 9.233, 7.917], [7.441, 5.481, 1.216], [4.566, 4.054, 3.465], [5.661, 0.368, 4.962], [7.617, 1.781, 3.881]], "P": [[1.141, 5.042, 0.256], [6.13, 4.595, 4.903], [8.533, 7.89, 6.246], [1.973, 0.537, 3.993], [5.316, 1.91, 3.275], [2.549, 1.095, 0.85], [5.219, 8.653, 3.849], [2.433, 3.998, 4.062], [3.744, 5.149, 7.739], [4.334, 7.186, 0.602], [8.586, 7.062, 10.094]], "Si": [[2.198, 2.709, 6.888], [4.536, 0.938, 7.005], [8.063, 0.411, 8.902], [5.543, 9.609, 0.539], [9.157, 1.43, 5.698], [8.133, 6.673, 3.089], [1.37, 9.014, 8.998], [1.376, 6.826, 3.082]]}}, "structure_relaxed_by_dft": {"cubic_cell_side_angstrom": 10.075, "positions_angstrom": {"B": [[9.355, 4.676, 5.247], [9.518, 2.746, 3.208], [7.065, 1.483, 5.839], [0.946, 6.246, 7.024], [7.263, 5.49, 8.46], [7.982, 3.393, 0.731], [8.242, 9.928, 2.906], [7.983, 3.82, 7.847], [2.967, 8.623, 6.118], [4.886, 3.254, 10.07], [3.629, 7.756, 4.709], [6.164, 5.147, 2.837], [5.035, 7.81, 8.168], [9.612, 9.914, 1.734], [0.705, 2.304, 8.495]], "Ni": [[6.714, 1.533, 0.144], [5.909, 9.632, 8.334], [9.647, 8.354, 3.065], [7.68, 9.881, 6.661], [6.327, 0.027, 2.602], [9.736, 3.745, 1.471], [0.01, 0.565, 7.642], [3.834, 2.719, 1.513], [3.381, 9.071, 0.328], [1.371, 4.49, 8.195], [6.875, 7.214, 7.58], [1.535, 2.387, 2.548], [6.262, 7.662, 9.984], [1.263, 4.673, 5.828], [0.023, 6.707, 5.138], [10.011, 8.392, 0.564], [7.809, 3.427, 5.819], [9.81, 3.125, 6.999], [2.281, 1.126, 8.534], [4.997, 5.039, 1.228], [1.973, 7.08, 0.863], [3.859, 0.336, 2.491], [4.974, 8.31, 6.141], [3.108, 7.066, 8.712], [5.511, 2.615, 5.602], [3.441, 2.007, 4.565], [8.585, 1.611, 1.642], [8.973, 8.442, 8.332], [0.985, 2.41, 4.907], [6.723, 1.996, 7.73], [7.443, 8.503, 4.232], [7.84, 9.365, 0.806], [2.809, 6.601, 6.131], [1.503, 2.882, 0.089], [6.354, 3.188, 1.885], [8.064, 4.295, 3.501], [8.92, 4.893, 9.48], [6.14, 4.651, 7.059], [9.035, 5.568, 7.131], [3.494, 7.777, 2.702], [9.808, 6.21, 1.591], [0.403, 4.666, 3.581], [4.377, 3.164, 8.026], [5.992, 7.182, 2.318], [7.641, 6.062, 5.232], [3.813, 4.344, 5.744], [2.424, 4.934, 2.07], [9.909, 0.803, 3.518], [0.517, 6.692, 8.907], [6.64, 3.847, 9.442], [4.934, 6.304, 4.331], [9.772, 9.306, 5.424], [4.408, 1.265, 9.552], [5.237, 5.862, 8.913], [1.551, 9.555, 2.055], [1.216, 8.236, 6.995], [8.923, 2.471, 9.233], [1.804, 8.51, 4.476], [2.175, 0.429, 6.119], [3.257, 4.611, 9.784], [0.36, 0.685, 0.106], [3.524, 9.241, 7.869], [7.454, 5.426, 1.273], [4.569, 3.988, 3.437], [5.637, 0.341, 5.024], [7.579, 1.76, 3.876]], "P": [[1.097, 5.057, 0.237], [6.113, 4.572, 4.879], [8.473, 7.837, 6.224], [1.984, 0.544, 3.934], [5.273, 1.856, 3.294], [2.553, 1.081, 0.773], [5.252, 8.572, 3.853], [2.442, 4.001, 4.021], [3.55, 5.184, 7.672], [4.183, 6.93, 0.675], [8.414, 7.053, 9.999]], "Si": [[2.255, 2.716, 6.826], [4.484, 1.039, 7.057], [8.099, 0.411, 8.852], [5.543, 9.695, 0.576], [9.135, 1.402, 5.654], [8.156, 6.624, 3.09], [1.424, 8.93, 9.075], [1.356, 6.811, 3.081]]}}, "run_times": ["tight r²SCAN relaxation in our DFT code, 6 runs (100 atoms): 18 to 45 s each on 16 vCPUs (AMD EPYC, Intel Xeon).", "r²SCAN relaxations in our DFT code at a strain of each sign, 18 runs (100 atoms): 33 to 293 s each on 16 vCPUs (AMD EPYC, Intel Xeon)."]}